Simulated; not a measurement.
{"formula": "Y2Pt3InGa4", "space_group": "P-4m2", "property": "electric field gradients and quadrupole couplings", "method": {"name": "r²SCAN", "program": "dft", "known_error": "These runs use's own PAW data, which differ from the ground state's."}, "notes": ["The gradients are for atoms at rest. Vzz is the tensor's principal value of largest size. A coupling is the size of eQVzz/h, for the isotope's tabulated quadrupole moment Q (Stone, IAEA, INDC(NDS)-0833, 2021). A site's number counts its element's sites in the structure's order.", "Spin–orbit coupling is left out, which can move the gradients at and beside Pt and In. In our tests it moved some heavy elements' by next to nothing, and Bi's in Bi₂Se₃ by over half."], "caution": "Some of these results are doubtful; see the notes after them.", "structure": {"cell": {"a": 4.191, "c": 10.867}, "sites": [["Y", "2g", 0, 0.5, 0.2627], ["Pt", "1a", 0, 0, 0], ["Pt", "2g", 0, 0.5, 0.6287], ["In", "1b", 0.5, 0.5, 0], ["Ga", "1c", 0.5, 0.5, 0.5], ["Ga", "1d", 0, 0, 0.5], ["Ga", "2g", 0, 0.5, 0.8506]], "relaxed_in": "r²SCAN", "starting_structure": "a calculated one from the Alexandria database"}, "values": {"sites": {"Y": {"Vzz_1e21_V_per_m2": 5.6, "asymmetry": 0.02}, "Pt1": {"Vzz_1e21_V_per_m2": -8.48, "asymmetry": 0.0, "Vzz_axis": "along c"}, "Pt2": {"Vzz_1e21_V_per_m2": -3.08, "asymmetry": 0.06, "Vzz_axis": "at right angles to c"}, "In": {"Vzz_1e21_V_per_m2": -3.64, "asymmetry": 0.0, "isotope": "115In", "quadrupole_coupling_size_MHz": 67.9, "highest_NQR_line_MHz": 11.3}, "Ga1": {"Vzz_1e21_V_per_m2": -1.5, "asymmetry": 0.0, "isotope": "69Ga", "quadrupole_coupling_size_MHz": 6.2, "highest_NQR_line_MHz": 3.1}, "Ga2": {"Vzz_1e21_V_per_m2": -1.36, "asymmetry": 0.0, "isotope": "69Ga", "quadrupole_coupling_size_MHz": 5.61, "highest_NQR_line_MHz": 2.81}, "Ga3": {"Vzz_1e21_V_per_m2": -3.39, "asymmetry": 0.64, "isotope": "69Ga", "quadrupole_coupling_size_MHz": 14.0, "highest_NQR_line_MHz": 7.47}}}, "ground_state": {"method": "r²SCAN", "program": "dft", "energy_above_hull_meV_per_atom": 54, "magnetic_order": "none"}, "notes_on_the_results": {"notes": ["At Pt2, a coarser mesh of k-points changes the gradient by 7%.", "By Löwdin's projections in the DFT code, Pt1's d orbitals hold 9.05 electrons, and dxy + dx²−y² − (dxz + dyz)/2 − dz² is +0.03, with z along the axis of Vzz; Pt2's d orbitals hold 9.00 electrons, and dxy + dx²−y² − (dxz + dyz)/2 − dz² is −0.01, with z along the axis of Vzz. These counts move charge from anions to cations, so they compare only between sites with like neighbours, and to about 0.03 electron. A positive imbalance makes Vzz more positive, but uneven p orbitals, which aren't counted, often outweigh it.", "The gradient at Pt1 and Pt2 is what is left of large parts that cancel.", "At Y, In, Ga1, Ga2 and Ga3, a coarser mesh of k-points may change the gradient by up to a quarter, or by 0.04 × 10²¹ V/m² where it is small.", "We haven't compared a gradient at Pt1 and Pt2 with measurement, so the known error doesn't cover it."]}, "run_times": {"this_property": ["r²SCAN single point with electric field gradients (10 atoms, 2,000 k-points): 2.0 min on 4 vCPUs (Intel Xeon).", "r²SCAN single point with electric field gradients on a coarser k-mesh as a check (10 atoms, 968 k-points): 71 s on 4 vCPUs (Intel Xeon).", "r²SCAN single point (10 atoms, 432 k-points): 34 s on 4 vCPUs (Intel Xeon).", "Together these used 15 vCPU-minutes."]}}